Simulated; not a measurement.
{"film": "amorphous In–Ga–Zn oxide (In:Ga:Zn = 1:1:2)", "defect": "an oxygen vacancy", "method": "Plane-wave PAW DFT in VASP 6.6.1, with the potentials In_d, Ga_d_GW, Zn, O and H, at 450 eV, in a periodic amorphous cell of about 72 metal atoms, made self-consistent at the one k-point (¼, ¼, ¼). Each run begins with a rough one in PBEsol, which in a charged cell gives a BRMIX warning, as it starts from neutral atoms. Every run is a single point at a structure that r²SCAN relaxed in our DFT code, in a cell that a learned potential had quenched. A defect's structure is a minimum from a search about one site. It needn't be the lowest there, nor its charge the stable one. The cell has one defect for about 100 O, and a uniform background cancels any charge. Its O are matched to the perfect film's by the least movement, which also names any vacant site, and a distance from the defect is from the nearest of that site and its H. r²SCAN and LAK are meta-GGAs, and HSE06 is a screened hybrid. A quadrupole coupling, as NMR sees it, is C_Q = eQV_zz/h, where V_zz is the largest principal value in size of the electric field gradient at the nucleus, with the atoms at rest and no spin. η is that tensor's asymmetry, from 0 to 1, and near 1 the sign of C_Q means little. Q is 2.85783 for ²H, −25.58 for ¹⁷O, 772 for ¹¹⁵In, 107 for ⁷¹Ga and 122 for ⁶⁷Zn, in mb (Pyykkö, Mol. Phys. 116, 1328, 2018), the last good to 8%. The cores are frozen, so their polarisation is left out. The atoms described are any H, any hydroxyl's O, the nearest metal to any H on metal and, where electrons are trapped, the nearby metal or pair of metals whose spheres gain most s electrons in r²SCAN. Beside an H, those must also match the metals that hold the electrons in our DFT code. If that leaves no O or no metal, the most changed one is added, which is that within 4 Å whose 1s level the defect moves most, up or down. In, Ga and Zn count as bonded to O within 2.65, 2.35 and 2.5 Å, and to H within 2.45, 2.2 and 2.25, and H to O within 1.3.", "film's_making": "The film is modelled by 8 cubic, periodic and stoichiometric cells of 162 atoms, with no surface and no hydrogen of their own. A learned potential cooled each from a melt, at 30 K/ps from 1,900 to 700 K, at no pressure. Most compositions were cooled more slowly, but those like this one then tend to crystallise. r²SCAN relaxed the cells to zero pressure, though a cube keeps a shear stress of about 1 GPa, and aged them: it put a vacancy (neutral, and +2) or a proton at each O, or a hydride beside each metal atom, relaxed, undid that and relaxed again, and kept any form that was over 0.04 eV lower with no O–O or metal–metal bond. A wider search can still find lower ones. A sputtered or ALD film isn't made so, and its structure may differ.", "known_errors": "Against PySCF's r²SCAN with all electrons in 11 small molecules, the gradients at In, Ga and Zn were on average 10 to 12% too small with the usual potentials, and 2 to 4% with semicore ones, which free the next s and p shells. With either they were about 4% too small at O, and 3% too large at H. In four cells of amorphous InGaZnO₄, semicore potentials raised In's by 10%, Ga's by 9% and Zn's by 4%. No value here is corrected for that. In five defects' cells with the usual potentials, a cutoff of 600 eV or four k-points moved an element's in r²SCAN by under 1% on average. No larger cell was tried, and no second code has repeated a film.", "lab_check": "Against seven measured couplings of Zn, Ga and O in crystalline oxides and hydroxides, r²SCAN's median miss was 20%, which misses our bar of 15%, LAK's 20% and HSE06's 18%. r²SCAN's were 20 to 26% too small at three Ga, 43% at the one Zn, and up to 17% too large at three O. With semicore potentials, which we tried afterwards, its median miss was 18%. We found none at In or H, or in a film.", "series": "Quadrupole couplings: oxygen vacancies in amorphous In–Ga–Zn oxide (In:Ga:Zn = 1:1:2)", "cell": {"name": "cell 1, site 73", "atoms_with_no_defect": "In18 Ga18 Zn36 O90", "side_Å": 12.81, "film's_density_g/cm³": 5.67}, "charge": "0", "metals_about_the_vacant_site_in_the_perfect_film": "In2Zn2", "atoms_within_4_Å_of_the_defect_or_described_below,_by_their_numbers_in_this_cell,_xyz_in_Å": "the vacant site: 0.00 0.00 0.00; Zn 56: -0.49 -0.90 1.30; In 11: -1.08 -0.71 -1.25; In 16: -0.07 2.35 0.77; O 81: -0.69 0.85 2.26; Zn 65: 2.37 -0.20 1.00; O 142: 1.25 -1.81 1.43; O 159: 2.02 1.74 1.07; O 133: -0.05 2.63 -1.37; O 156: -0.27 -0.15 -3.15; O 102: 0.14 -2.73 -1.90; O 74: -2.25 -1.52 1.94; O 150: 3.35 -0.31 -0.67; O 103: -2.59 0.85 -2.11; Zn 55: 0.33 1.73 -2.99; In 1: 1.19 -3.29 -0.13; O 83: -2.19 2.74 0.42; Zn 52: -2.61 0.39 2.41; O 97: -2.73 -2.11 -1.46; Zn 36: -3.40 -1.90 0.41; Zn 41: -2.11 2.95 -1.51", "nuclei": [{"nucleus": "¹⁷O of atom 97", "is": "the most changed O within 4 Å", "neighbours_(and_how_many_O_each_metal_has)": "Ga at 1.86 Å (4 O), Zn at 1.99 Å (4 O), In at 2.17 Å (4 O), Zn at 2.21 Å (5 O)", "from_the_defect_Å": 3.74, "in_the_perfect_film": "Ga at 1.89 Å (4 O), Zn at 1.99 Å (4 O), In at 2.07 Å (5 O), Zn at 2.29 Å (5 O)", "moved_from_there_Å": 0.06, "in_the_perfect_film_in_r²SCAN": {"C_Q_MHz": 4.41, "η": 0.7}, "C_Q_MHz": {"r²SCAN": 3.84, "LAK": 3.62, "HSE06": 3.96}, "η": {"r²SCAN": 0.59, "LAK": 0.59, "HSE06": 0.59}}, {"nucleus": "¹¹⁵In of atom 11", "is": "a metal with a share of the trapped electrons", "neighbours": "O at 2.14, 2.17, 2.34 and 2.45 Å; nearest metal Zn at 2.62 Å", "from_the_defect_Å": 1.8, "in_the_perfect_film": "O at 2.04, 2.07, 2.09, 2.24 and 2.25 Å; nearest metal Zn at 2.98 Å", "moved_from_there_Å": 0.27, "s_electrons_gained_in_r²SCAN": 0.18, "in_the_perfect_film_in_r²SCAN": {"C_Q_MHz": -177, "η": 0.96}, "C_Q_MHz": {"r²SCAN": -349, "LAK": -363, "HSE06": -370}, "η": {"r²SCAN": 0.73, "LAK": 0.69, "HSE06": 0.72}}], "other_atoms_within_4_Å": {"columns": "the atom (and its neighbours), its distance from the defect in Å, C_Q in MHz in the perfect film in r²SCAN, the same here in r²SCAN, LAK and HSE06, and η here in r²SCAN", "rows": ["Zn 56 (3 O, was 4 O) 1.65 26.5 -16.2 -16.0 -16.5 0.26", "In 16 (5 O) 2.47 212 215 213 226 0.30", "O 81 (InZn3) 2.52 0.95 2.26 2.01 2.35 0.09", "Zn 65 (4 O) 2.59 23.5 22.2 22.7 22.6 0.17", "O 142 (InZn3) 2.62 -1.46 -1.81 -1.72 -2.01 0.56", "O 159 (InZn2) 2.87 4.36 4.78 4.40 5.03 0.20", "O 133 (InZn3) 2.97 -3.15 -3.36 -3.17 -3.52 0.17", "O 156 (In2Zn2) 3.17 -1.23 -0.99 -0.90 -1.03 0.90", "O 102 (In2GaZn) 3.33 4.07 4.84 4.61 5.02 0.30", "O 74 (Zn4) 3.34 2.10 1.56 1.44 1.56 0.38", "O 150 (GaZn2) 3.43 4.63 4.92 4.44 5.16 0.55", "O 103 (In2GaZn) 3.45 -2.29 -2.01 -1.89 -2.15 0.56", "Zn 55 (4 O) 3.47 28.7 28.5 29.1 29.0 0.69", "In 1 (5 O, was 6 O) 3.50 -158 195 193 203 0.61", "O 83 (InGaZn) 3.53 4.70 5.06 4.72 5.27 0.77", "Zn 52 (4 O) 3.58 -22.6 20.2 20.6 20.7 0.96", "Zn 36 (4 O) 3.92 23.2 20.3 20.5 20.5 0.13", "Zn 41 (5 O) 3.93 -20.1 -20.4 -20.9 -21.2 0.10"]}, "run_times": ["r²SCAN ground state, with core levels and field gradients, in VASP, 2 runs (161 to 162 atoms): 448 to 581 s each on 16 vCPUs (AMD EPYC).", "LAK ground state, with core levels and field gradients, in VASP (161 atoms): 556 s on 16 vCPUs (Intel Xeon).", "HSE06 ground state, with core levels and field gradients, in VASP (161 atoms): 3,484 s on 16 vCPUs (AMD EPYC)."]}